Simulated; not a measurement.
{"formula": "CeHo3S6", "space_group": "P2_1/m", "property": "Bader charges", "method": {"name": "r²SCAN, with Bader's analysis of the density", "program": "our DFT code", "known_error": "In our tests on ten compounds of lanthanides with 4f in the core, our DFT code's charge on the lanthanide was 0.03 to 0.08 e higher than VASP's, and no other element's differed by more."}, "notes": ["Sites are numbered by element in the order of the structure's list, and are given only where an element's atoms differ by 0.05 e or more.", "A Bader charge is not an oxidation state: in a salt it's usually smaller, and in an alloy it also counts how the atoms share the space.", "Our own script averages the atoms' charges, and gives any maximum of the density on a bond between two like atoms of a non-metal or metalloid to those atoms.", "The remaining notes are on the crystal's structure and ground state.", "Ho is calculated as trivalent, with its 4f electrons held in the core, so their moment and levels are left out. Its PAW file is pslibrary's, regenerated with an added f projector that was set by agreement with VASP.", "r²SCAN leaves the 4f electron of trivalent Ce at the Fermi level, which can make an insulator a metal. A partly filled 4f shell has several states in r²SCAN, and a calculation can end in one that is up to 0.1 eV per atom above the lowest.", "Beside the open 4f shell of trivalent Ce, Eu or Yb, the gap in r²SCAN usually opens at the 4f levels, and was 4 to 8 times too narrow in our tests on five oxides.", "r²SCAN can choose the wrong magnetic order, or give one to a crystal that really has none."], "caution": "The crystal's structure or ground state is in some doubt; see the notes after the results.", "structure": {"cell": {"a": 11.041, "b": 3.98, "c": 11.305, "beta": 108.8}, "sites": [["Ce", "2e", 0.0494, 0.25, 0.1944], ["Ho", "2e", 0.1611, 0.25, 0.587], ["Ho", "2e", 0.4422, 0.25, 0.3331], ["Ho", "2e", 0.6792, 0.25, 0.0015], ["S", "2e", 0.1192, 0.25, 0.9631], ["S", "2e", 0.394, 0.25, 0.558], ["S", "2e", 0.478, 0.25, 0.1115], ["S", "2e", 0.7329, 0.25, 0.7714], ["S", "2e", 0.8033, 0.25, 0.2511], ["S", "2e", 0.9178, 0.25, 0.5928]], "relaxed_in": "r²SCAN", "starting_structure": "a calculated one from the Materials Project"}, "values": {"mean_charges_e": {"Ce": 1.9, "Ho": 1.98, "S": -1.31}, "charges_of_unlike_sites_e": {"S1": -1.28, "S2": -1.34, "S3": -1.29, "S4": -1.32, "S5": -1.28, "S6": -1.33}, "mean_basin_volumes_Å3": {"Ce": 19.9, "Ho": 15.3, "S": 28.2}}, "ground_state": {"method": "r²SCAN", "program": "our DFT code", "energy_above_hull_meV_per_atom": 0, "magnetic_order_without_the_4f_moments_of_Ho": "ferromagnetic", "kind_of_order_is_decided_in_this_method": false}, "notes_on_the_results": {"notes": ["The remaining notes are on the crystal's structure and ground state.", "The magnetic order is undecided, since the lowest states are too close to rank with confidence.", "The gap depends on the order: in r²SCAN and on the same k-points, another state, with opposed spins and no net moment, has a gap that is 0.06 eV wider."]}, "run_times": {"this_property": ["Our DFT code, r²SCAN single point with Bader charges, with its SCF unconverged (40 atoms, 48 k-points, spin-polarised): 9.4 min on 16 vCPUs (AMD EPYC).", "Our DFT code, r²SCAN single point with Bader charges (40 atoms, 48 k-points, spin-polarised): 12 min on 32 vCPUs (AMD EPYC).", "Together these used 9.1 vCPU-hours."]}}